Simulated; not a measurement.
{"formula": "NH4MnPO4·H2O", "space_group": "Pnma", "property": "refractive index and optical absorption", "method": {"name": "r²SCAN+U+rVV10 by independent particles, moved to HSE06's gap, without excitons, local fields, phonons or spin–orbit coupling", "program": "dft", "known_error": "We have no test on magnets, and in our tests on 54 other crystals with direct gaps over 1.2 eV, it missed the refractive index measured below the gap by 3% on average."}, "notes": ["In a magnet one shift for all transitions is crude, and those within an ion's own shell, which colour many such crystals, are missing. Local fields would lower the index and the absorption most for light polarised perpendicular to its layers. In our tests on four layered semiconductors, that index less the one within the layers was 0.2 to 0.6 too high, so a large birefringence may be half the real one, and a small one many times too small or of the wrong sign.", "The onsets share the error of HSE06's gap. We have no test on such salts of divalent manganese, and in our tests on ten ionic halides without moments, to which it gave 4 to 6 eV, HSE06 was 1.1 to 2.6 eV narrower than the measured band gap.", "The remaining notes are on the crystal's structure and ground state.", "In our tests on oxides of divalent Mn or Ni, the gap in r²SCAN with a U was mostly too narrow, by up to 1.8 eV.", "r²SCAN+U+rVV10 can choose the wrong magnetic order, or give one to a crystal that really has none."], "values": {"refractive_index_at_long_wavelengths": 1.6, "electronic_permittivity": 2.57, "refractive_index_at_589_nm": 1.62, "refractive_index_at_589_nm_by_polarisation": {"along a": 1.6, "along b": 1.62, "along c": 1.63}, "birefringence_at_long_wavelengths": 0.025, "birefringence_at_589_nm": 0.026, "abbe_number": 69, "onset_of_direct_absorption_at_1_per_μm_eV": 6.33, "onset_above_band_gap_eV": 1.39, "onset_of_direct_absorption_at_10_per_μm_eV": 7.71, "direct_absorption_at_589_nm_per_μm": 0, "efficiency_of_an_ideal_solar_cell_0.5_μm_thick_by_direct_absorption_percent": 0.0}, "structure": {"cell": {"a": 17.586, "b": 5.703, "c": 4.826}, "sites": [["N", "4c", 0.0139, 0.25, 0.2461], ["H", "4c", 0.4785, 0.25, 0.4275], ["H", "4c", 0.4822, 0.25, 0.0706], ["H", "8d", 0.0469, 0.1013, 0.2433], ["H", "8d", 0.1506, 0.1141, 0.8178], ["Mn", "4c", 0.2377, 0.25, 0.3738], ["P", "4c", 0.3504, 0.25, 0.8062], ["O", "4c", 0.1441, 0.25, 0.6968], ["O", "4c", 0.3347, 0.25, 0.1158], ["O", "4c", 0.4367, 0.25, 0.7533], ["O", "8d", 0.1867, 0.5336, 0.1617]], "relaxed_in": "r²SCAN+U+rVV10 (U = 1.7 eV on Mn)", "starting_structure": "a calculated one from the Materials Project"}, "ground_state": {"method": "r²SCAN+U+rVV10", "program": "dft", "energy_above_hull_meV_per_atom": 0, "magnetic_order": "antiferromagnetic"}, "notes_on_the_results": {"notes": ["Every transition is moved up by 1.15 eV, which makes the least direct gap 4.99 eV, as in HSE06. The band gap in HSE06 is 4.94 eV, and without phonons nothing is absorbed between the two.", "The transition across r²SCAN+U+rVV10's least direct gap, at Γ, is weak: its Kane energy 2|p|²/m is 0.06 eV, as a mean over polarisations (0.00 along a, 0.17 along b and 0.00 along c). That is summed over the 2 transitions within about 0.03 eV of the lowest. The first transition at that point whose mean Kane energy is 1 eV or more lies 2.86 eV higher.", "Direct absorption that is under 1 per μm, but can still matter in a thick piece, begins at the least direct gap of 4.99 eV.", "The polarisations' onsets lie close together: their spread, from where one reaches 1 per μm to where all do, is 0.07 eV.", "Up to 12 eV, the mean ε₂, smoothed, has a peak of 2.0 at 9.7 eV."]}, "run_times": {"this_property": ["HSE06 single point with band energies (56 atoms, 12 k-points, bands at 6 k-points, spin-polarised): 1.8 min on 16 vCPUs (AMD EPYC).", "r²SCAN+U+rVV10 single point with independent-particle optics, 2 runs (56 atoms, 100 k-points, spin-polarised): 2.4 min (1 k-point for the optics, 101 empty bands) and 37 min (145 empty bands) on 16 vCPUs (AMD EPYC).", "Together these used 11 vCPU-hours."]}}